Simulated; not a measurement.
{"formula": "Na4CoPd3O8", "space_group": "C2/m", "property": "magnetic ordering temperature, exchange couplings and magnons", "method": {"name": "r²SCAN+U (U = 2.3 eV on Co) fit to collinear orders' energies, with a classical Monte Carlo", "program": "The DFT code and UppASD 6.0.2", "known_error": "On oxides and fluorides with a U it was mostly too low, and came within a quarter of the measured ordering temperature for 7 of 9 in our first test but only 1 of 11 in a second, where it gave 0.1 to 2 times the measured one, and it was far too high for a ferromagnetic iodide."}, "notes": ["These values belong to the calculated collinear order, which may well not be the real one, and another order would have others.", "The couplings are from the energies of collinear orders, with the relaxed crystal held. 10 runs were made, in cells of up to 32 atoms. The k-meshes have 60 to 75 points.", "They are fitted to E = −Σ J e·e over pairs of unit vectors, so a positive J favours parallel spins. There are 5 couplings, out to 8.4 Å, which take in those of longer bonds. They have as many terms as there are energies, so nothing tests the fit.", "The Curie–Weiss temperature is much rougher than an ordering temperature, and can have the wrong sign where couplings compete.", "A coupling's neighbours are the number of such pairs that an atom of its first site has, on average.", "With the same couplings, quantum spins S would have mean-field and Curie–Weiss temperatures (S + 1)/S times as large as these classical ones.", "With a U the couplings and magnons may still be too strong. Classical spins order too low, which can hide that in the temperature.", "The remaining notes are on the crystal's structure and ground state.", "In our tests on oxides, the gap in r²SCAN with a U missed measured ones by 0.5 eV on average, and was about as often too wide as too narrow.", "r²SCAN+U can choose the wrong magnetic order, or give one to a crystal that really has none."], "caution": "The crystal's structure or ground state is in some doubt; see the notes after the results.", "structure": {"cell": {"a": 11.6, "b": 5.905, "c": 5.955, "beta": 116.06}, "sites": [["Na", "2a", 0, 0, 0], ["Na", "2b", 0, 0.5, 0], ["Na", "4f", 0.25, 0.25, 0.5], ["Co", "2c", 0, 0, 0.5], ["Pd", "2d", 0, 0.5, 0.5], ["Pd", "4e", 0.25, 0.25, 0], ["O", "4i", 0.1824, 0, 0.7431], ["O", "4i", 0.3098, 0, 0.2569], ["O", "8j", 0.0331, 0.2375, 0.3212]], "relaxed_in": "r²SCAN+U (U = 2.3 eV on Co)", "starting_structure": "a calculated one from the Alexandria database"}, "values": {"curie_temperature_K": 6.7, "mean_field_temperature_K": 11, "curie_weiss_temperature_K": 11, "model_keeps_the_order": true, "magnon_bandwidth_meV": 11, "spin_wave_stiffness_meV_Å2": 20, "exchange_stiffness_pJ_per_m": 0.04, "mean_spins_with_what_they_induce_μB": {"Co": 1.0}, "chief_couplings": [{"pair": "Co–Co", "distance_Å": 5.9, "neighbours": 2, "J_meV": 0.07}, {"pair": "Co–Co", "distance_Å": 5.96, "neighbours": 2, "J_meV": -0.01}, {"pair": "Co–Co", "distance_Å": 6.51, "neighbours": 4, "J_meV": 0.02}, {"pair": "Co–Co", "distance_Å": 6.89, "neighbours": 4, "J_meV": 0.65}, {"pair": "Co–Co", "distance_Å": 8.39, "neighbours": 4, "J_meV": 0.01}]}, "ground_state": {"method": "r²SCAN+U", "program": "dft", "energy_above_hull_meV_per_atom": 88, "magnetic_order": "ferromagnetic", "kind_of_order_is_decided_in_this_method": false}, "notes_on_the_results": {"notes": ["All of one atom's couplings add up to: Co +2.83 meV.", "In the model this order is stable against every small turn, so no spiral, canting or other order lies lower.", "The magnons are from linear spin-wave theory without anisotropy. Their stiffness is the geometric mean of three principal values that run from 2.8 to 100 meV Å².", "The remaining notes are on the crystal's structure and ground state.", "The magnetic order is undecided, since the lowest states are too close to rank with confidence.", "The gap depends on the order: in r²SCAN+U and on the same k-points, another state, with opposed spins and no net moment, has a gap that is 0.18 eV wider."]}, "run_times": {"this_property": ["r²SCAN+U single point, 10 runs (32 atoms, spin-polarised): from 24 s (64 k-points) to 2.7 min (75 k-points) on 16 vCPUs (Intel Xeon), summing to 8.2 min.", "UppASD, classical Heisenberg Monte Carlo temperature scan with the model's ground state and spin waves (1 spin and 8 couplings per cell, supercells of some thousands of spins): 40 s on 16 vCPUs (AMD EPYC).", "Together these used 2.4 vCPU-hours."]}}